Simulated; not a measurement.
{"formula": "GaVO4", "space_group": "C2/m", "property": "surface energy and band edges", "of": {"face": "(0 0 1)", "termination": "2 O, with GaO at 0.27 Å beneath it as cut"}, "method": {"name": "r²SCAN on a slab, with HSE06 for the band edges that are marked so", "program": "dft", "known_error": "In our tests on ten faces, ionisation energies were on average 0.4 eV off in HSE06 and 0.8 in r²SCAN, and up to 1.1 and 1.7 too low (MgO), and seven faces' affinities 0.3 and 0.4 eV off on average, and up to 0.9 and 1.2; the surface energy is untested."}, "notes": ["The band edges are the crystal's own, and leave out the face's states in the gap.", "The cut breaks 9.2 Ga–O (2.15 Å) and 9.2 V–O (2.41 Å) bonds per nm², for the two new faces together.", "The slab is bare and stoichiometric. A learned potential (PET-OMat) chose its cut and starting positions, from which r²SCAN relaxed it, with its middle held. A reconstruction may have been missed.", "The remaining notes are on the crystal's structure and ground state.", "In our tests on thirteen oxides of pentavalent V, the gap in r²SCAN was from 13% narrower than the measured one to 30% wider, and more often wider."], "structure": {"cell": {"a": 12.028, "b": 3.615, "c": 6.548, "beta": 107.58}, "sites": [["Ga", "4i", 0.1991, 0, 0.3076], ["V", "4i", 0.0996, 0, 0.7348], ["O", "4i", 0.0488, 0, 0.3491], ["O", "4i", 0.1366, 0, 0.9978], ["O", "4i", 0.2557, 0, 0.6515], ["O", "4i", 0.3712, 0, 0.3046]], "relaxed_in": "r²SCAN", "starting_structure": "a calculated one from the Alexandria database", "slab": {"atoms": 36, "thickness_A": 18.7, "surface_cell": {"a": 3.62, "b": 6.28, "gamma": 106.7}}}, "values": {"surface_energy_J_per_m2": 0.44, "ionisation_energy_eV": 7.38, "electron_affinity_eV": 4.81, "ionisation_energy_hse06_eV": 8.09, "electron_affinity_hse06_eV": 4.38, "gap_at_face_eV": 2.44, "filled_surface_states_above_valence_top_eV": 0.12, "tensile_surface_stress_averaged_over_directions_N_per_m": 3.9, "outer_atoms_move_out_from_slab_middle_A": {"O": 0.05}}, "ground_state": {"method": "r²SCAN", "program": "dft", "energy_above_hull_meV_per_atom": 24, "magnetic_order": "none"}, "notes_on_the_results": {"notes": ["The remaining notes are on the crystal's structure and ground state.", "The crystal lies 24 meV per atom above another structure of this formula, one built by analogy with a form of InVO₄, in space group Cmcm."]}, "run_times": {"this_property": ["The learned potential PET-OMat, first guess at the structure, which DFT may not use (12 atoms): 9 s on 4 vCPUs (AMD EPYC).", "The learned potential PET-OMat, screening and relaxations of candidate slabs, 3 runs (at most 128 atoms): from 53 s (1 face) to 6.6 min (14 faces) on 16 vCPUs (AMD EPYC), summing to 9.5 min.", "r²SCAN relaxation in a fixed cell, 6 runs (15 k-points, cell with vacuum): from 11 s (24 atoms, 5 steps) to 19 s (36 atoms, 6 steps) on 16 vCPUs (AMD EPYC), summing to 90 s.", "r²SCAN single point, 8 runs: from 10 s (12 atoms, 90 k-points) to 28 s (36 atoms, 8 k-points, cell with vacuum) on 4 vCPUs, summing to 2.4 min.", "r²SCAN single point, 4 runs (cell with vacuum): from 12 s (36 atoms, 36 k-points) to 19 s (48 atoms, 18 k-points) on 16 vCPUs (AMD EPYC), summing to 61 s.", "r²SCAN single point with band energies, 3 runs (cell with vacuum): from 21 s (36 atoms, 36 k-points, bands at 32 k-points) to 32 s (48 atoms, 18 k-points, bands at 32 k-points) on 16 vCPUs (AMD EPYC), summing to 74 s.", "r²SCAN single point with band energies, 2 runs (12 atoms, bands at 1 k-point): 9 s (72 k-points) and 10 s (80 k-points) on 4 vCPUs (AMD EPYC).", "HSE06 single point with band energies (12 atoms, 80 k-points, bands at 7 k-points): 17 s on 16 vCPUs (AMD EPYC).", "HSE06 single point, 3 runs (8 k-points, cell with vacuum): from 21 s (24 atoms) to 38 s (36 atoms) on 16 vCPUs (AMD EPYC), summing to 83 s.", "Together these used 4.2 vCPU-hours.", "These runs were for 3 cuts of its faces together."]}}